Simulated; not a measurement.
{"formula": "GaAs", "space_group": "P6_3mc", "property": "point defect", "of": {"defect": "N on As's site"}, "method": {"name": "HSE06 supercell at one k-point, with the atoms held where r²SCAN left them after a search in PBEsol, and corrected for its size", "program": "VASP 6.6.1, with our DFT code for the band gap and the permittivities, and pydefect 0.10.1 for the correction", "known_error": "This sort of defect wasn't checked systematically, but donors' levels deeper than 0.1 eV were 0.3 eV from measured ones on average, and anion vacancies' 0.5 eV."}, "notes": ["Charges from +2 to −2 were calculated, in a supercell of 48 atoms whose images lie 10.4 Å apart. There, at one mean-value k-point, away from Γ, VASP relaxed 18 defect structures with PBEsol, and then, with r²SCAN, the best at each charge that the defect held. A relaxation stops, often at its first step in the second functional, once it is predicted to gain under 4 meV more in the first or 8 meV in the second, and that gain is counted. One that runs out of steps may have up to 50 meV left. The size correction (after Kumagai and Oba) uses a static permittivity of 12.7 to 13.4 by axis.", "An electron that might trap itself beside it wasn't sought. Only the nearest neighbours are listed, so longer bonds may be left out."], "structure": {"cell": {"a": 3.994, "c": 6.587}, "sites": [["Ga", "2b", "1/3", "2/3", 0], ["As", "2b", "1/3", "2/3", 0.3739]], "relaxed_in": "r²SCAN", "starting_structure": "a calculated one from the Open Quantum Materials Database"}, "values": {"host_band_gap_eV": 1.34, "stable_charges": [0], "transition_levels": []}, "ground_state": {"method": "r²SCAN", "program": "our DFT code", "energy_above_hull_meV_per_atom": 11, "magnetic_order": "none"}, "notes_on_the_results": {"notes": ["VASP then ran HSE06 on two of the defect's structures and on the perfect cell, with the atoms held. Those are the states that were stable in r²SCAN or might become so, and the hybrid hasn't tested any other charge. The valence-band top is the perfect cell's highest level, moved by r²SCAN's step from its k-point to the true top, and the gap of 1.3 eV is HSE06's by our DFT code.", "The defect is neutral at every Fermi level, with no level found in the gap. No positive state was found to be stable in the gap. No negative state was found to be stable in the gap (though the crossing (0/−1) lies only 0.33 eV inside the conduction band).", "Counting from the valence-band top, the study from r²SCAN's energies, in the same gap, has no level in the gap.", "At a charge of 0, it has 4 Ga at 2.07 Å, where As had 4 Ga at 2.45 Å.", "The remaining notes are on the crystal's structure and ground state.", "The crystal lies 11 meV per atom above another structure of this formula, a measured one (COD 9008845) in space group F-43m.", "At its size, the gap in r²SCAN is typically 20 to 40% too narrow, by our tests, and can be under half the real one."]}, "run_times": {"this_property": ["Our DFT code, r²SCAN single point (4 atoms, 144 k-points): 5 s on 4 vCPUs (AMD EPYC).", "Our DFT code, HSE06 single point with band energies (4 atoms, 196 k-points, bands at 1 k-point): 20 s on 16 vCPUs (AMD EPYC).", "Our DFT code, r²SCAN single point with band energies (4 atoms, 320 k-points, bands at 4 k-points): 7 s on 4 vCPUs (AMD EPYC).", "Our DFT code, r²SCAN DFPT Γ-point phonons, permittivity and Born charges with their ground state (4 atoms, 320 k-points, 1,152-point k-mesh for the density and further k-points of its own for the field's response): 88 s on 4 vCPUs (AMD EPYC).", "pydefect, finite-size charge corrections, 18 runs: 2 to 3 s each on 4 vCPUs, summing to 39 s.", "Its runs, timed or not, include those on the perfect crystal, and the semilocal search for the defect's structures."]}}